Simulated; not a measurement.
{"formula": "SbB2O4F", "space_group": "P3_2", "property": "lattice thermal conductivity", "of": {"temperature_K": 600}, "method": {"name": "the phonons' Boltzmann equation with three-phonon, four-phonon and isotope scattering, and wave-like tunnelling between branches, on forces from r²SCAN", "program": "The DFT code, phono3py 4.13 and FourPhonon 1.3, with our own scripts for the force constants", "known_error": "In our test of r²SCAN near 300 K on 7 crystals with such strongly damped phonons, it was typically a factor of 1.4 from the measured value, and mostly too low."}, "notes": ["The crystal is taken as perfectly ordered, and any mixing of its elements on one kind of site, as in a solid solution, would usually lower the conductivity, and greatly if their masses differ widely.", "The conductivity is a mean over directions, for the perfect lattice as it is at 0 K, whether or not that survives to this temperature.", "The force constants were fitted to the forces in 92 randomly displaced supercells, with Born charges found by perturbation theory with r²SCAN.", "The strongest bonds set the cubic forces' share, which says little of a loosely held atom.", "The carriers' medians are weighted by the heat that each mode carries, and that of the free path needn't be the product of the other two. These medians follow whichever modes still carry the heat, so more scattering can raise them.", "Branches are counted from the lowest at each wavevector.", "The phonons' mesh has 343 wavevectors, and a listed mode's share of the heat is that of all its equivalent wavevectors together. The modes nearest Γ also stand for the longer waves that the mesh misses, so their shares, and those of the lowest frequencies, depend on the mesh. The four-phonon rates are sampled at random, so the lifetime and share of a mode that is scattered mostly that way can be far off.", "Tunnelling between branches is in the conductivity, and is left out of the shares of the heat and of the medians.", "Wavevectors q are in the reciprocal axes of the conventional cell.", "The values leave out spin–orbit coupling.", "The remaining notes are on the crystal's structure and ground state.", "The gap in r²SCAN is typically 20 to 30% too narrow, by our tests.", "With spin–orbit coupling a gap in r²SCAN is usually too narrow, so it needn't be nearer the real one than the gap without."], "caution": "Some of these results are doubtful; see the notes after them.", "values": {"conductivity_W_per_m_K": 1.7, "conductivity_by_axis_W_per_m_K": {"a": 1.3, "b": 1.3, "c": 2.5}, "isotopically_pure_conductivity_W_per_m_K": 1.7, "conductivity_in_100_nm_grains_W_per_m_K": 1.6, "conductivity_by_axis_within_one_100_nm_grain_W_per_m_K": {"a": 1.2, "b": 1.2, "c": 2.3}, "frequency_below_which_heat_is_carried_in_100_nm_grains_cm-1": {"50%": 63, "90%": 595}, "percent_of_heat_by_the_lowest_three_branches_in_100_nm_grains": 66, "lattice_thermal_diffusivity_mm2_per_s": 0.53, "isochoric_heat_capacity_MJ_per_m3_K": 3.29, "heat_carriers": {"median_free_path_nm": 18, "median_speed_km_per_s": 2.9, "median_lifetime_ps": 4.1, "percent_of_heat_capacity_that_carries_half_the_heat": 0.26}, "frequency_below_which_heat_is_carried_cm-1": {"50%": 55, "90%": 505}, "percent_of_heat_by_frequency_cm-1": {"0 to 100": 72, "100 to 200": 6, "200 to 300": 7, "300 to 400": 2, "400 to 500": 3, "500 to 600": 2, "600 to 700": 4, "over 700": 4}, "percent_of_heat_by_branch": {"1": 17, "2": 26, "3": 29, "4": 1, "5": 0, "6": 0, "7 to 72": 27}, "modes_that_carry_the_most_heat": [{"branch": 2, "at": "q = (1/7, 0, 0)", "equivalent_wavevectors": 6, "frequency_cm-1": 30, "speed_km_per_s": 3.4, "lifetime_ps": 15, "percent_of_heat": 8.8}, {"branch": 3, "at": "q = (1/7, 0, 0)", "equivalent_wavevectors": 6, "frequency_cm-1": 44, "speed_km_per_s": 4.7, "lifetime_ps": 7.2, "percent_of_heat": 8.2}, {"branch": 3, "at": "q = (0, 0, 1/7)", "equivalent_wavevectors": 2, "frequency_cm-1": 51, "speed_km_per_s": 6.3, "lifetime_ps": 8.8, "percent_of_heat": 6.0}, {"branch": 3, "at": "q = (1/7, 0, 1/7)", "equivalent_wavevectors": 6, "frequency_cm-1": 63, "speed_km_per_s": 5.1, "lifetime_ps": 4.8, "percent_of_heat": 5.5}, {"branch": 3, "at": "q = (0, 1/7, 1/7)", "equivalent_wavevectors": 6, "frequency_cm-1": 63, "speed_km_per_s": 5.0, "lifetime_ps": 4.1, "percent_of_heat": 4.6}, {"branch": 2, "at": "q = (1/7, 0, 1/7)", "equivalent_wavevectors": 6, "frequency_cm-1": 40, "speed_km_per_s": 3.2, "lifetime_ps": 7.9, "percent_of_heat": 3.5}, {"branch": 2, "at": "q = (0, 0, 1/7)", "equivalent_wavevectors": 2, "frequency_cm-1": 26, "speed_km_per_s": 3.5, "lifetime_ps": 16, "percent_of_heat": 3.3}, {"branch": 2, "at": "q = (0, 1/7, 1/7)", "equivalent_wavevectors": 6, "frequency_cm-1": 40, "speed_km_per_s": 3.2, "lifetime_ps": 7.3, "percent_of_heat": 3.2}], "heat_capacity_weighted_anharmonic_linewidth_percent_of_frequency": 4.7, "that_linewidth_without_four_phonon_scattering_percent": 3.0, "cubic_forces_at_classical_thermal_displacements_percent_of_harmonic": 16, "four_phonon_percent_of_heat_carrying_phonons_scattering": 23, "tunnelling_percent_of_conductivity": 42}, "structure": {"cell": {"a": 6.771, "c": 6.382}, "sites": [["Sb", "3a", 0.0338, 0.2754, 0], ["B", "3a", 0.0331, 0.3039, 0.4401], ["B", "3a", 0.5434, 0.3077, 0.993], ["O", "3a", 0.0711, 0.9003, 0.6349], ["O", "3a", 0.3132, 0.1435, 0.9247], ["O", "3a", 0.4546, 0.0521, 0.6129], ["O", "3a", 0.5547, 0.2884, 0.2202], ["F", "3a", 0.2252, 0.4737, 0.5441]], "relaxed_in": "r²SCAN", "starting_structure": "a guess, made by putting other elements into another crystal's structure, and relaxing or resizing it with learned potentials"}, "ground_state": {"method": "r²SCAN", "program": "dft", "energy_above_hull_meV_per_atom": 8, "magnetic_order": "none"}, "notes_on_the_results": {"notes": ["The conductivity would be 23% higher without four-phonon scattering, and unchanged in the relaxation-time approximation.", "Our own correction for the longest sound waves, which phono3py's mesh samples poorly, gives 12% of the conductivity.", "The grains' walls are taken to scatter every phonon. The conductivity in grains includes 0.73 W/(m K) of tunnelling, which was calculated again with the walls' scattering added to the modes' widths. The values by axis within one grain include tunnelling.", "Tunnelling isn't calculated again for the mean values without four-phonon scattering and with one isotope of each element, but is held at 0.73 W/(m K).", "By the fitted force constants, the lowest optical mode at Γ is 101 cm⁻¹, moving the atoms mostly perpendicular to c, with 46% of its kinetic energy on Sb, 27% on O and 24% on F; and the lowest mode of the waves that double the cell, at M, is 54 cm⁻¹, moving the atoms mostly perpendicular to c, with 46% of its kinetic energy on Sb, 30% on O and 16% on F. A mode can be low because its atoms are heavy, so these shares needn't show which atom is held most loosely.", "At 600 K its phonons are strongly damped. Heat then also shifts their frequencies, which is left out, and can change the value by a third or more.", "A separate calculation of its harmonic spectrum, by frozen waves, found no imaginary mode at its own wavevectors."]}, "run_times": {"this_property": ["Drawing of randomly displaced supercells: 4 s on 4 vCPUs (AMD EPYC).", "r²SCAN single point, 78 runs: from 5 s (96 atoms, 4 k-points) to 20 s (120 atoms, 2×2×2 k-mesh) on 16 vCPUs, summing to 13 min.", "r²SCAN single point, 18 runs: from 10 s (96 atoms, 2 k-points) to 21 s (72 atoms, 4 k-points) on 4 vCPUs (AMD EPYC), summing to 4.2 min.", "r²SCAN DFPT permittivity and Born charges with their ground state (24 atoms, 4×4×4 k-mesh, further k-points of its own for the field's response): 13 s on 16 vCPUs (AMD EPYC).", "phono3py and FourPhonon, phonon Boltzmann transport with three-phonon scattering and randomly sampled four-phonon processes, after a fit of force constants to given forces (24 atoms, 343 three-phonon q-points): 8.9 min on 16 vCPUs (AMD EPYC).", "Together these used 6.3 vCPU-hours."]}}